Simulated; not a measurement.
{"formula": "Cu3Cr8GeS16", "space_group": "R3m", "property": "relaxed structure and formation energy", "method": {"name": "r²SCAN", "program": "dft", "known_error": "On magnetic metals in our tests, it missed measured formation enthalpies by 0.08 eV per atom and volumes by 2% on average. Its competing phases and elements may have used one too. Put on one zero, their energies agreed within 0.13 meV per atom in nine of ten, but about one magnetic run in fifty ended in another state."}, "notes": ["A learned potential took the relaxation's first steps, and DFT finished it. No distortion of lower symmetry was looked for, except any that an order of spins or orbitals brings, so the crystal may be unstable against one.", "The hull is built from a list of measured and predicted phases of these elements, in the same method. Most of those were relaxed by a learned potential and then loosely by DFT, which in a few left the potential's cell as it was.", "In our tests the cohesive energies of 22 transition metals missed by 0.4 eV per atom on average, and a compound carries its elements' errors in proportion.", "The states at the Fermi level are averaged over about 0.1 eV.", "A label such as Cu1 counts that element's sites, in the structure's order.", "Our list of phases has no other structure of this formula, so none was compared.", "Without a U, r²SCAN can turn an insulating sulfide or selenide with moments into a metal, as r²SCAN did GaV₄S₈ in our tests, though most such metals had no gap in HSE06 either.", "r²SCAN can give a metal moments that are too large, or that the real one lacks, and can choose the wrong order."], "caution": "Some of these results are doubtful; see the notes after them.", "structure": {"cell": {"a": 7.016, "c": 34.208}, "sites": [["Cu", "3a", 0, 0, 0], ["Cu", "3a", 0, 0, 0.1247], ["Cu", "3a", 0, 0, 0.5003], ["Cr", "3a", 0, 0, 0.3154], ["Cr", "3a", 0, 0, 0.8107], ["Cr", "9b", 0.1617, 0.8383, 0.8935], ["Cr", "9b", 0.1632, 0.8368, 0.3967], ["Ge", "3a", 0, 0, 0.6251], ["S", "3a", 0, 0, 0.1918], ["S", "3a", 0, 0, 0.4341], ["S", "3a", 0, 0, 0.6912], ["S", "3a", 0, 0, 0.9329], ["S", "9b", 0.1574, 0.8426, 0.2692], ["S", "9b", 0.1571, 0.8429, 0.7688], ["S", "9b", 0.1771, 0.8229, 0.0223], ["S", "9b", 0.1775, 0.8225, 0.5209]], "relaxed_in": "r²SCAN", "before_relaxation": {"source": "a guess, made by putting other elements into another crystal's structure, and relaxing or resizing it with learned potentials", "space_group": "R3m", "cell": {"a": 7.015, "c": 34.285}, "sites": [["Cu", "3a", 0, 0, 0], ["Cu", "3a", 0, 0, 0.1253], ["Cu", "3a", 0, 0, 0.5009], ["Cr", "3a", 0, 0, 0.317], ["Cr", "3a", 0, 0, 0.8111], ["Cr", "9b", 0.1615, 0.8385, 0.894], ["Cr", "9b", 0.1634, 0.8366, 0.3972], ["Ge", "3a", 0, 0, 0.6255], ["S", "3a", 0, 0, 0.1923], ["S", "3a", 0, 0, 0.4346], ["S", "3a", 0, 0, 0.691], ["S", "3a", 0, 0, 0.9332], ["S", "9b", 0.1569, 0.8431, 0.2701], ["S", "9b", 0.1569, 0.8431, 0.7693], ["S", "9b", 0.1764, 0.8236, 0.0231], ["S", "9b", 0.1775, 0.8225, 0.5214]]}}, "values": {"formation_energy_eV_per_atom": -0.891, "energy_above_hull_meV_per_atom": 0, "cohesive_energy_eV_per_atom": 4.13, "band_gap_eV": 0.0, "states_at_fermi_level_per_eV_per_atom": 0.29, "unenhanced_sommerfeld_coefficient_mJ_per_K2_per_mol_of_atoms": 0.67, "density_g_per_cm3": 4.07, "volume_Å3_per_atom": 17.36, "magnetic_order": "antiferromagnetic", "kind_of_order_is_decided_in_this_method": false, "net_moment_μB_per_formula_unit": 0.0, "dimensions_of_bonding": 3, "is_polar": true, "nearest_neighbours_Å": {"Cu–S": 2.26, "Ge–S": 2.26, "Cr–S": 2.34}, "neighbours": {"Cu1, Cu2 and Cu3": "4 S at 2.26 to 2.30 Å [CuS₄ tetrahedron]", "Cr1, Cr2, Cr3 and Cr4": "6 S at 2.34 to 2.48 Å [CrS₆ octahedron, angles 84 to 95°]", "Ge": "4 S (1 at 2.26 and 3 at 2.27 Å) [GeS₄ tetrahedron]", "S1, S2, S4, S6, S7 and S8": "1 Cu at 2.26 to 2.30 Å and 3 Cr at 2.34 to 2.41 Å", "S3 and S5": "1 Ge at 2.26 to 2.27 Å and 3 Cr at 2.46 to 2.48 Å"}, "shortest_distances_of_other_pairs_Å": {"Cr–Cr": 3.4}, "lowest_mixture_of_other_formulas": [{"formula": "CuCr2S4", "space_group": "Fd-3m", "share_of_atoms": 0.5, "formation_energy_eV_per_atom": -0.89, "structure_is_from": "the Materials Project"}, {"formula": "CuCr4GeS8", "space_group": "F-43m", "share_of_atoms": 0.5, "formation_energy_eV_per_atom": -0.867, "structure_is_by_analogy": true}], "energy_above_that_mixture_meV_per_atom": -12}, "notes_on_the_results": {"notes": ["Through its 4 S, each Cu shares corners with 12 Cr. Through its 6 S, each Cr shares edges with 6 Cr, and corners with 3 to 6 Cu and 0 to 3 Ge. Through its 4 S, Ge shares corners with 12 Cr.", "The formation energy is relative to fcc Cu, antiferromagnetic bcc Cr, diamond Ge and orthorhombic S₈.", "The relaxed crystal is itself among the listed phases, one built by analogy with a form of Cu₃MnCr₈S₁₆.", "The magnetic order is undecided, since the lowest states are too close to rank with confidence."]}, "run_times": {"relaxation_and_ground_state": ["The learned potential PET-OMat, first guess at the structure, which DFT may not use (28 atoms): 11 s on 4 vCPUs (AMD EPYC).", "r²SCAN single point, 2 runs (28 atoms): 30 s (64 k-points, light settings) and 64 s (25 k-points, spin-polarised) on 4 vCPUs (AMD EPYC).", "r²SCAN single point, 30 runs (spin-polarised): from 15 s (28 atoms, 64 k-points, light settings) to 2.3 min (56 atoms, 128 k-points) on 16 vCPUs (AMD EPYC), summing to 21 min.", "r²SCAN relaxation, 5 runs (spin-polarised): from 59 s (28 atoms, 108 k-points, 6 steps) to 4.1 min (56 atoms, 128 k-points, 5 steps) on 16 vCPUs (AMD EPYC), summing to 11 min.", "r²SCAN single point with band energies (56 atoms, 128 k-points, bands at 41 k-points, spin-polarised): 2.8 min on 16 vCPUs (AMD EPYC).", "Together these used 9.2 vCPU-hours."]}}